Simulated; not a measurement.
{"reaction": "[Ru(OH)₄(H₂O)₂] + C₂H₅NO₂ ⇌ [Ru(C₂H₄NO₂)(OH)₃(H₂O)] + 2 H₂O", "what": "Exchange of hydroxide, oxide or water for C₂H₅NO₂, to give Ru(IV) with 1 × glycinate, at a net charge of 0", "ligand": {"name": "glycinate", "as_a_neutral_molecule": "C₂H₅NO₂", "SMILES_without_its_movable_protons,_and_with_its_donors_numbered": "[NH2:1]CC([O-:2])=[O:3]"}, "about": "An equilibrium in water at 25 °C and infinite dilution, of the sort that decides what wet etches, cleans and polishes dissolve and keep in solution. A complex here has one central atom, and is given in its lowest form found, with whatever number of bound waters that has. Ions and ligands are crossed to fill series, so many of these species would really precipitate, polymerise or react further, or form too slowly to be seen, and none of that is considered.", "series": ["Exchange of hydroxide, oxide or water for C₂H₅NO₂, to give M(IV) with 1 × glycinate, at a net charge of 0", "Exchange of hydroxide, oxide or water for L, with a charge of 0, to give Ru(IV) with 1 × L, at a net charge of 0", "Exchange of hydroxide, oxide or water for C₂H₅NO₂, to give Ru(IV) with n × glycinate, at a net charge of 0", "Exchange of hydroxide, oxide or water for C₂H₅NO₂, to give Ru(IV) with 1 × glycinate, at a net charge of q"], "method": {"solvent": "There are two models of the water, both inside a continuum. The fuller one gives each solute 12 explicit outer waters, beyond any that are bound to its centre. The other has no outer waters. The continuum has no hydrogen bonds, and hydrates small or highly charged ions too weakly, so without outer waters a reaction that neutralises charge is often too favourable by many powers of ten.", "structures": "The learned potential OrbMol-v2, with a cheap continuum and corrections from DFT, searched the number of bound waters, the donors, the protons' places, the shape and the conformation. The lowest forms were then relaxed in B3LYP-D4 by PySCF, in C-PCM water with SMD's radii, with def2-SVP on H to F, def2-TZVP on heavier atoms (less the main groups' f functions), and diffuse functions on N, chalcogens and halogens. They were ranked by their free energy in ωB97M-V, the main method, less 8 kJ/mol for each bound water, which is our estimate of its gain from outer waters. The lowest was given outer waters, as were any close second and any likely form with one or two more bound waters, which may last only among outer ones. The lowest of those was then taken, by that method and the potential's vibrations, or by DFT's own where those were in doubt. It's used in every method. The model with no outer waters uses the form from which that cluster was begun, which needn't be its own lowest. Except under its clusters, a species is described below as it is with no outer waters.", "outer_waters": "The learned potential searched about 250 arrangements of the outer waters on that form, and B3LYP-D4 relaxed the whole of the likeliest cluster in which the solute keeps its protons and ligands. Its vibrations are from one-sided differences of DFT's forces, less the potential's estimate of their anharmonic error. A solute X has the chemical potential of X(H₂O)₁₂, less that of (H₂O)₁₂ at a twelfth of the liquid's concentration. One minimum so stands for the liquid's many arrangements. Bound waters may come off as it relaxes, which leaves more than 12 outer ones, and those further ones are subtracted at water's own chemical potential. The solute's conformation isn't searched again among the waters, so it may keep an inner hydrogen bond that they would really open. A free ligand, or an ion with only water's ligands, usually has the mean of two or three independent searches. Any CCSD(T) value with outer waters is ωB97M-V's, plus what CCSD(T) changes in the reaction without them, in which each proton is for this counted as H₃O⁺ less H₂O. There is none if a species has another form among the waters.", "free_energies": "All methods share the terms for nuclear motion: a rigid rotor with B3LYP-D4's unscaled harmonic vibrations, from differences of its forces, with Grimme's free-rotor entropy for modes under about 100 cm⁻¹. Small imaginary wavenumbers, which waters' nearly free turns often give, count as real. The terms include the spin's multiplicity and the symmetry number, which for a complex and its clusters is that of its donors on the nearest ideal polyhedron, halved if it's chiral and its ligand isn't. A linear complex has the whole molecule's, if that is larger. Other forms, conformers and orbital degeneracy aren't counted. Solutes are at 1 mol/L, and water is the pure liquid.", "energies": "Final energies are single points by PySCF, in the def2-TZVPD basis with density fitting, in SMD's continuum of water at 25 °C, with SMD18's radii for Br and I and at least 2 Å for each metal. Elements past Kr have def2's scalar-relativistic core potentials, and there is no other relativity, no spin–orbit coupling and no counterpoise correction. The second continuum is C-PCM, with 1.2 times the van der Waals radii (1.32 Å for H, and at least 2.4 Å for metals) and no surface tensions. The values in a vacuum are on the same structures. There most ions with two or more negative charges don't bind their last electrons, which only the basis holds in. Open shells are unrestricted. Several fillings of the centre's open shell were tried where its levels lie close.", "water": "With outer waters, a water molecule's chemical potential is the step from (H₂O)₁₂ to (H₂O)₁₃, by the means of about 16 searches of each. Without them, it's that of one molecule in the continuum, at 55.34 mol/L.", "properties": "Charges, spins and Wiberg's bond orders are of ωB97M-V's orbitals in SMD, in intrinsic atomic orbitals that are built on the free atoms' Hartree–Fock orbitals. The frontier levels are that calculation's too, where the lowest empty one is often a diffuse state, and the dipole is about the centre of mass.", "tests": "Of 464 species that were searched again with twice the starts, 13 came out over 14 kJ/mol lower with outer waters, which is 2.5 powers of ten in a constant, and 13 as much higher. The largest fall was 25 kJ/mol. Of 925 searches of outer waters on ions that had several, 1 ended over 25 kJ/mol above their middle one, or the lower of two. Such a stray is left out, but wouldn't be noticed in a complex with a ligand, which nearly always has only one. In 189 reactions with no outer waters, ωB97M-V/def2-QZVPPD was 2.9 kJ/mol from the main method on average (4.2% of their free energies' mean size). In 189 reactions with no outer waters, ωB97M-V by Psi4 was 0.9 kJ/mol from the main method on average (1.3% of their free energies' mean size).", "runs": "The runs below include those on rival forms, whose warnings needn't apply to the forms that are used."}, "results": [{"model": "with 12 outer waters", "equation": "[Ru(OH)₄(H₂O)₂] + C₂H₅NO₂ ⇌ [Ru(C₂H₄NO₂)(OH)₃(H₂O)] + 2 H₂O", "known_error": "We found too few measured constants of this sort to check it. As a rough guide, this is the check of our binding constants. Against 553 binding constants that were measured, or follow from measured constants, ωB97M-V's values with 12 outer waters were 2.5 powers of ten off on average (50% of their mean size), with a mean error of +1.8.", "scatter": "Independent searches of one solute's outer waters scatter by about 6 kJ/mol, which here is a standard deviation of about 1.4 in the value.", "log₁₀ K of exchange": {"ωB97M-V": 4.6, "PBE0-D3(BJ)": 4.4, "r²SCAN-D4": 3.2}, "agreement": "The 3 methods agree in sign, and span 1.4, or 30% of ωB97M-V's value. They share the structures and the model of the water, whose errors aren't in that spread."}, {"model": "with no outer waters", "equation": "[Ru(OH)₄(H₂O)₂] + C₂H₅NO₂ ⇌ [Ru(C₂H₄NO₂)(OH)₃(H₂O)] + 2 H₂O", "known_error": "We found too few measured constants of this sort to check it. As a rough guide, this is the check of our binding constants. Against 553 binding constants that were measured, or follow from measured constants, ωB97M-V's values with no outer waters were 9.3 powers of ten off on average (185% of their mean size), with a mean error of +9.3.", "log₁₀ K of exchange": {"ωB97M-V": 12.0, "PBE0-D3(BJ)": 12.5, "r²SCAN-D4": 11.3, "LC-ωPBE-D3(BJ)": 12.8}, "agreement": "The 4 methods agree in sign, and span 1.5, or 12% of ωB97M-V's value. They share the structures and the model of the water, whose errors aren't in that spread.", "in_another_continuum": {"ωB97M-V in C-PCM": 15.2}}], "free_energy's_parts_kJ_per_mol": {"ωB97M-V energy in a vacuum": -182.4, "ωB97M-V SMD solvation": 126.6, "B3LYP-D4 nuclear motion, with spin and symmetry": -12.8, "total with no outer waters": -68.6, "ωB97M-V change to the model with outer waters": 42.4, "total with 12 outer waters": -26.2}, "species": [{"species": "[Ru(OH)₄(H₂O)₂]", "spin": "triplet", "spins_tried": ["triplet", "singlet"], "ωB97M-V_⟨S²⟩": 2.009, "coordination_number": 6, "shape": "octahedral", "opposite_each_other": ["H₂O and OH", "H₂O and OH", "OH and OH"], "bonds_to_the_centre": [{"donor": "OH", "B3LYP-D4_lengths_Å": [1.929, 1.934, 1.95, 1.952], "ωB97M-V_bond_orders": [0.72, 0.7, 0.64, 0.62]}, {"donor": "H₂O", "B3LYP-D4_lengths_Å": [2.162, 2.179], "ωB97M-V_bond_orders": [0.24, 0.23]}], "ωB97M-V_charges_e": {"Ru": 1.66, "OH, on average": -0.5, "H₂O, on average": 0.17}, "ωB97M-V_spin_on_the_centre": 1.62, "most_positive_proton": {"on": "O", "ωB97M-V_charge_e": 0.441, "B3LYP-D4_bond_length_Å": 0.972}, "ωB97M-V_levels_eV": {"highest filled": -9.593, "lowest empty": -0.676}, "ωB97M-V_dipole_D": 7.55, "ωB97M-V_SMD_solvation_energy_kJ_per_mol": -168.4, "B3LYP-D4_zero_point_energy_kJ_per_mol": 272.6, "symmetry_number": 2, "searched": {"relaxations by the learned potential": 660, "constitutions ranked by DFT": 35, "forms that DFT began to relax": 18}, "other_forms": [{"form": "[Ru(OH)₄(H₂O)]", "spin": "singlet", "shape": "trigonal bipyramidal", "donors": {"OH": 4, "H₂O": 1}, "free_energy_above_it_with_no_outer_waters_kJ_per_mol": {"ωB97M-V": -3.7, "PBE0-D3(BJ)": -0.7, "r²SCAN-D4": 13.5, "LC-ωPBE-D3(BJ)": 5.0}}, {"form": "[Ru(OH)₄(H₂O)₂]", "spin": "singlet", "shape": "octahedral", "donors": {"OH": 4, "H₂O": 2}, "free_energy_above_it_with_no_outer_waters_kJ_per_mol": {"ωB97M-V": 23.1, "PBE0-D3(BJ)": 33.4, "r²SCAN-D4": 35.5, "LC-ωPBE-D3(BJ)": 38.4}}], "forms_compared_with_outer_waters": {"about": "Each is from its own search, and as DFT left it. Their free energies are by ωB97M-V and the learned potential's vibrations, and are unsure by about 10 kJ/mol. ", "forms": [{"form": "[Ru(OH)₄(H₂O)₂]", "spin": "triplet", "shape": "octahedral", "donors": {"OH": 4, "H₂O": 2}, "free_energy_kJ_per_mol": 0}, {"form": "[Ru(OH)₄(H₂O)]", "spin": "singlet", "shape": "trigonal bipyramidal", "donors": {"OH": 4, "H₂O": 1}, "free_energy_kJ_per_mol": 35}]}, "its_clusters_with_outer_waters": [{"hydrogen_bonds_given_to_the_outer_waters": 7, "hydrogen_bonds_taken_from_them": 6, "ωB97M-V_charge_on_them_e": -0.02, "B3LYP-D4_bonds_to_the_centre_Å": {"OH": [1.943, 1.949, 1.969, 1.976], "H₂O": [2.1, 2.101]}, "ωB97M-V_chemical_potential_less_that_with_no_outer_waters_kJ_per_mol": -36.6}, {"hydrogen_bonds_given_to_the_outer_waters": 7, "hydrogen_bonds_taken_from_them": 7, "ωB97M-V_charge_on_them_e": -0.07, "B3LYP-D4_bonds_to_the_centre_Å": {"OH": [1.931, 1.963, 1.969, 1.979], "H₂O": [2.084, 2.101]}, "ωB97M-V_chemical_potential_less_that_with_no_outer_waters_kJ_per_mol": -42.4}]}, {"species": "C₂H₅NO₂", "spin": "singlet", "the_ligands'_movable_protons_are_on": {"amine N": 1}, "most_positive_proton": {"on": "N", "ωB97M-V_charge_e": 0.39, "B3LYP-D4_bond_length_Å": 1.029}, "ωB97M-V_most_negative_donor's_charge_e": -0.76, "ωB97M-V_levels_eV": {"highest filled": -9.966, "lowest empty": 1.012}, "ωB97M-V_dipole_D": 15.44, "ωB97M-V_SMD_solvation_energy_kJ_per_mol": -195.6, "B3LYP-D4_zero_point_energy_kJ_per_mol": 213.5, "symmetry_number": 1, "searched": {"relaxations by the learned potential": 264, "constitutions ranked by DFT": 4, "forms that DFT began to relax": 11}, "its_clusters_with_outer_waters": [{"hydrogen_bonds_given_to_the_outer_waters": 3, "hydrogen_bonds_taken_from_them": 3, "ωB97M-V_charge_on_them_e": -0.06, "ωB97M-V_chemical_potential_less_that_with_no_outer_waters_kJ_per_mol": -8.4}, {"hydrogen_bonds_given_to_the_outer_waters": 2, "hydrogen_bonds_taken_from_them": 3, "ωB97M-V_charge_on_them_e": -0.11, "ωB97M-V_chemical_potential_less_that_with_no_outer_waters_kJ_per_mol": -5.4}, {"hydrogen_bonds_given_to_the_outer_waters": 3, "hydrogen_bonds_taken_from_them": 5, "ωB97M-V_charge_on_them_e": -0.12, "ωB97M-V_chemical_potential_less_that_with_no_outer_waters_kJ_per_mol": -6.4}]}, {"species": "[Ru(C₂H₄NO₂)(OH)₃(H₂O)]", "spin": "triplet", "spins_tried": ["triplet", "singlet"], "ωB97M-V_⟨S²⟩": 2.01, "coordination_number": 6, "shape": "octahedral", "opposite_each_other": ["H₂O and amine N of C₂H₄NO₂", "OH and OH", "OH and carboxyl O of C₂H₄NO₂"], "bonds_to_the_centre": [{"donor": "carboxyl O of C₂H₄NO₂", "B3LYP-D4_lengths_Å": [2.054], "ωB97M-V_bond_orders": [0.37]}, {"donor": "amine N of C₂H₄NO₂", "B3LYP-D4_lengths_Å": [2.061], "ωB97M-V_bond_orders": [0.49]}, {"donor": "OH", "B3LYP-D4_lengths_Å": [1.939, 1.941, 1.946], "ωB97M-V_bond_orders": [0.67, 0.66, 0.68]}, {"donor": "H₂O", "B3LYP-D4_lengths_Å": [2.139], "ωB97M-V_bond_orders": [0.27]}], "ωB97M-V_charges_e": {"Ru": 1.62, "C₂H₄NO₂": -0.34, "OH, on average": -0.49, "H₂O": 0.19}, "ωB97M-V_spin_on_the_centre": 1.61, "most_positive_proton": {"on": "O", "ωB97M-V_charge_e": 0.444, "B3LYP-D4_bond_length_Å": 0.973}, "ωB97M-V_levels_eV": {"highest filled": -9.787, "lowest empty": -1.08}, "ωB97M-V_dipole_D": 11.51, "ωB97M-V_SMD_solvation_energy_kJ_per_mol": -175.9, "B3LYP-D4_zero_point_energy_kJ_per_mol": 359.0, "symmetry_number": 1, "searched": {"relaxations by the learned potential": 352, "constitutions ranked by DFT": 58, "forms that DFT began to relax": 18}, "other_forms": [{"form": "[Ru(C₂H₄NO₂)(OH)₃(H₂O)₂]", "spin": "singlet", "shape": "octahedral", "donors": {"amine N of C₂H₄NO₂": 1, "OH": 3, "H₂O": 2}, "free_energy_above_it_with_no_outer_waters_kJ_per_mol": {"ωB97M-V": 46.7, "PBE0-D3(BJ)": 55.4, "r²SCAN-D4": 55.6, "LC-ωPBE-D3(BJ)": 64.7}}], "B3LYP-D4_harmonic_wavenumbers_cm⁻¹": "64 89 114 141 175 189 206 210 220 221 227 243 305 320 349 361 387 500 532 540 550 564 581 607 708 730 770 782 796 916 957 966 1050 1164 1178 1314 1332 1372 1419 1570 1590 1669 3092 3156 3465 3529 3718 3763 3764 3768 3794", "B3LYP-D4_atoms_Å": "Ru 0.000 0.000 0.000; N 0.527 1.261 -1.542; C 1.934 1.006 -1.947; C 2.414 -0.374 -1.508; O 1.703 -0.978 -0.603; O 3.451 -0.846 -1.976; H 0.400 2.245 -1.286; H -0.107 1.076 -2.325; H 2.052 1.115 -3.033; H 2.584 1.744 -1.455; O -1.619 0.915 0.574; O 1.124 1.039 1.190; O -0.967 -1.118 -1.259; O -0.439 -1.356 1.594; H -1.804 1.706 0.042; H 0.621 1.710 1.678; H -1.921 -0.942 -1.246; H -1.382 -1.374 1.836; H -0.192 -2.279 1.411", "its_clusters_with_outer_waters": [{"hydrogen_bonds_given_to_the_outer_waters": 5, "hydrogen_bonds_taken_from_them": 5, "ωB97M-V_charge_on_them_e": -0.01, "B3LYP-D4_bonds_to_the_centre_Å": {"carboxyl O of C₂H₄NO₂": [2.04], "amine N of C₂H₄NO₂": [2.068], "OH": [1.945, 1.945, 1.965], "H₂O": [2.095]}, "ωB97M-V_chemical_potential_less_that_with_no_outer_waters_kJ_per_mol": -21.9}], "the_first_cluster's_B3LYP-D4_atoms_Å": "Ru 0.000 0.000 0.000; N 0.918 1.363 -1.256; C 2.321 0.943 -1.475; C 2.488 -0.562 -1.292; O 1.546 -1.172 -0.631; O 3.487 -1.141 -1.719; H 0.870 2.313 -0.878; H 0.433 1.391 -2.172; H 2.665 1.235 -2.476; H 2.969 1.431 -0.732; O -1.497 1.135 0.577; O 1.162 0.626 1.429; O -1.002 -0.693 -1.516; O -0.756 -1.466 1.293; H -1.407 2.049 0.223; H 0.701 1.185 2.074; H -1.843 -0.216 -1.674; H -1.688 -1.317 1.591; H -0.629 -2.427 1.053; O 2.377 -3.786 1.123; H 2.501 -2.921 1.591; H 2.739 -4.454 1.725; O -3.169 -0.490 1.924; H -2.712 0.314 1.573; H -3.374 -0.312 2.854; O -0.270 -4.012 0.701; H 0.716 -4.006 0.846; H -0.631 -4.620 1.364; O -0.062 1.501 -4.012; H -0.978 1.764 -3.772; H -0.093 0.535 -4.170; O -4.191 -1.925 -0.310; H -3.901 -1.578 0.558; H -3.437 -2.465 -0.636; O -2.477 2.423 -3.007; H -2.979 1.720 -2.534; H -3.128 2.909 -3.535; O -3.542 0.600 -1.286; H -2.986 0.849 -0.515; H -3.887 -0.297 -1.060; O 0.178 -1.304 -3.880; H -0.184 -1.102 -2.983; H -0.303 -2.120 -4.135; O -1.272 -3.736 -4.078; H -1.550 -3.641 -3.134; H -2.099 -3.726 -4.584; O 2.729 -1.378 2.395; H 2.144 -0.644 2.077; H 2.548 -1.451 3.344; O -1.917 -3.216 -1.436; H -1.363 -3.668 -0.766; H -1.536 -2.299 -1.464; O -1.205 3.548 -0.792; H -1.694 4.320 -0.472; H -1.679 3.264 -1.609"}], "run_times": ["a search by a learned potential (OrbMol-v2, with a cheap continuum), with single points by B3LYP-D4 in C-PCM water in PySCF, 5 runs (3 to 18 atoms): 18 to 158 s each on 8 vCPUs (AMD EPYC, Intel Xeon).", "relaxation of the likeliest forms by B3LYP-D4 in C-PCM water, in PySCF, 5 runs (15 to 22 atoms): 127 to 1,364 s each on 8 vCPUs (AMD EPYC, Intel Xeon).", "a search by a learned potential (OrbMol-v2, with a cheap continuum), with single points and forces by B3LYP-D4 in C-PCM water in PySCF, 5 runs (15 to 25 atoms): 123 to 2,607 s each on 8 vCPUs (AMD EPYC, Intel Xeon).", "relaxation of the likeliest forms by B3LYP-D4 in C-PCM water, in PySCF, 4 runs (3 to 12 atoms): 17 to 244 s each on 4 vCPUs (AMD EPYC, Intel Xeon).", "vibrations by B3LYP-D4 in C-PCM water, in PySCF, 3 runs (3 to 12 atoms): 5 to 330 s each on 4 vCPUs (AMD EPYC).", "def2-TZVPD single points in PySCF, in four functionals in SMD water, and in ωB97M-V also in C-PCM and a vacuum, 19 runs (3 to 22 atoms): 11 to 1,041 s each on 4 vCPUs (AMD EPYC, Intel Xeon).", "vibrations by B3LYP-D4 in C-PCM water, in PySCF, 4 runs (15 to 22 atoms): 199 to 627 s each on 16 vCPUs (AMD EPYC).", "a search of outer waters by a learned potential (OrbMol-v2, with a cheap continuum), 8 runs (46 to 55 atoms): 419 to 1,175 s each on 32 vCPUs (AMD EPYC, Intel Xeon).", "relaxation with outer waters by B3LYP-D4 in C-PCM water, in PySCF, 8 runs (46 to 55 atoms): 357 to 1,527 s each on 16 vCPUs (AMD EPYC, Intel Xeon).", "def2-TZVPD single points in PySCF, in three functionals in SMD water, 7 runs (46 to 51 atoms): 569 to 1,469 s each on 16 vCPUs (AMD EPYC, Intel Xeon).", "vibrations with outer waters by B3LYP-D4 in C-PCM water, in PySCF, 13 runs (46 to 55 atoms): 1,447 to 2,702 s each on 32 vCPUs (AMD EPYC, Intel Xeon).", "def2-TZVPD single points in PySCF, in three functionals in SMD water (55 atoms): 1,251 s on 32 vCPUs (AMD EPYC)."]}